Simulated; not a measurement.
{"title": "Ordered monolayers of R–SH (R = undec-10-enyl) on bare monoclinic WO₃(001)", "method": "Plane-wave PAW DFT in VASP 6.6.1, at 0 K with no vibrations. rev-vdW-DF2 relaxed the structures, and r²SCAN+rVV10, optB88-vdW and BEEF-vdW are single points on those. The three vdW-DFs use VASP's recommended PAW datasets at 500 eV, and r²SCAN+rVV10 harder ones at 600 eV. The single points have real-space projectors, a dipole correction and on a metal a finer mesh of k-points than the relaxations. Smearing is Gaussian, of 0.15 eV on a metal and otherwise 0.03, and energies are extrapolated to none. At each density, rigid molecules with extended chains were packed from random starts, the learned potential PET-MAD-S with D3 relaxed and varied the best of those, and DFT relaxed the lowest few. The free molecule is the lowest of up to four conformers, with its chain extended. A second search on the potential began from the lowest arrangements of the heads and their protons that it had found with ethyl tails. Where a layer seemed to lie too high it had a further start, which was built from a like layer with another tail or on a like face, or came from a longer search on the potential.", "known_errors": "This kind of calculation missed our marks against measured monolayers, each of which was compared at its measured density, or else at the one with the lowest energy per molecule. For 33 layers the change of work function was off by 0.5 to 0.6 eV (69 to 87%, by the functional), mostly too negative, which is about as poor as guessing one value. Only 8 of those were measured from a clean face, and there rev-vdW-DF2 was off by 0.4 eV (56%). The tilts of 22 were off by 23° (109%), mostly too large. The thicknesses of 13 were off by 18%, and the densities of 18 by 19%, both mostly too small. The energies are unchecked. A second, harder search of 55 random layers found a packing over 0.1 eV lower for 3 of them, by up to 0.3 eV (16%). It moved their changes of work function, which depend strongly on the packing, by about 0.14 eV (12%) on average, and by up to 1.6 eV. Finer k-points moved 16 layers' energies by at most 0.02 eV (0.3% on average). The layer is a perfect crystal with at most three molecules in its cell, on a flat face. So small a cell can space the heads unevenly, which overstates a layer's crowding. A real layer has disordered chains, domains and pinholes, and may rebuild the face, as thiolates do on Cu, Ag and Au by binding adatoms. The search started from the stated form of the head, with acidic protons free to move, so another form may be lower. No barrier to forming the layer, or to its falling apart, was calculated. The energies leave out the entropy that a gas loses on binding, and any solvent, so they don't by themselves say which density forms. ", "face": {"name": "bare monoclinic WO₃(001)", "made": "The slab was cut from the bulk crystal, with 4 layers of octahedra, of which the lowest 2 are held. Half of the outer W keep their upright O. Its back is bare and relaxed. It keeps the lattice constants of r²SCAN+rVV10, and was relaxed again in each layer's own cell.", "caveat": "The crystal's relaxed lattice is up to 2.5% from the measured one (Acta Cryst. B 25, 1420), and the slab's W planes lie 3 to 4% further apart than in that relaxed crystal."}, "molecule": {"formula": "C₁₁H₂₂S", "smiles": "SCCCCCCCCCC=C", "R": "undec-10-enyl"}, "equation": "R–SH → RS* + H*", "notation": "* marks what is on the face, and a negative energy is downhill from the clean face and the gas. The H* is on one of the face's anions. A tilt is from the face's normal, and the thickness runs from the clean face's highest atom to each molecule's highest, both other than H, and is averaged over the cell's molecules. The change of work function is that of the vacuum level over the face, against that under the slab. It leaves out band bending.", "layers": [{"molecules_per_nm²": 3.69, "area_per_molecule_Å²": 27.1, "molecules_in_the_cell": 2, "k_points": "2×2", "energy_of_the_equation_per_molecule_eV": {"rev-vdW-DF2": -1.73, "r²SCAN+rVV10": -1.81, "optB88-vdW": -2.18, "BEEF-vdW": -1.21}, "energy_per_area_in_rev-vdW-DF2_eV_per_nm²": -6.4, "change_of_work_function_eV": {"rev-vdW-DF2": -1.57, "r²SCAN+rVV10": -1.57, "optB88-vdW": -1.57, "BEEF-vdW": -1.55}, "tilt_of_each_tail_degrees": [48, 48], "thickness_Å": 9.9, "gauche_bonds_within_the_cell's_tails": 0, "each_molecule's_bonds_to_the_face_Å": ["S–W 2.88", "S–W 2.82"], "packings_relaxed_with_the_potential": 435, "DFT's_other_packings_above_it_eV_per_molecule": [0.02, 0.07, 0.37], "doubts": ["Some of these results are doubtful; see the notes after them."], "notes_on_the_results": {"doubts": ["Protons moved as it relaxed. In each cell the molecules have given none to the face, where by the equation they give 2. The values are of the relaxed structure."]}}, {"molecules_per_nm²": 1.84, "area_per_molecule_Å²": 54.2, "molecules_in_the_cell": 1, "k_points": "2×2", "energy_of_the_equation_per_molecule_eV": {"rev-vdW-DF2": -1.67, "r²SCAN+rVV10": -1.76, "optB88-vdW": -2.09, "BEEF-vdW": -1.21}, "energy_per_area_in_rev-vdW-DF2_eV_per_nm²": -3.1, "change_of_work_function_eV": {"rev-vdW-DF2": -1.16, "r²SCAN+rVV10": -1.16, "optB88-vdW": -1.16, "BEEF-vdW": -1.14}, "tilt_of_each_tail_degrees": [71], "thickness_Å": 5.5, "gauche_bonds_within_the_cell's_tails": 0, "each_molecule's_bonds_to_the_face_Å": ["S–W 2.81"], "packings_relaxed_with_the_potential": 236, "DFT's_other_packings_above_it_eV_per_molecule": [0.02, 0.04], "doubts": ["Some of these results are doubtful; see the notes after them."], "notes_on_the_results": {"doubts": ["Protons moved as it relaxed. In each cell the molecules have given none to the face, where by the equation they give 1. The values are of the relaxed structure."]}}], "between_the_densities": {"molecules_per_nm²_with_the_lowest_energy_per_molecule": {"rev-vdW-DF2": 3.69, "r²SCAN+rVV10": 3.69, "optB88-vdW": 3.69, "BEEF-vdW": 3.69}, "one_density_is_within_0.05_eV_of_the_lowest_in_every_method": true, "energy_of_each_added_molecule_eV": {"from 1.84 to 3.69 per nm²": {"rev-vdW-DF2": -1.8, "r²SCAN+rVV10": -1.9, "optB88-vdW": -2.3, "BEEF-vdW": -1.2}}, "note": "An added molecule's energy is a small difference between two layers, which magnifies their errors several times."}, "structure_of_one_layer": {"molecules_per_nm²": 3.69, "cell_Å": [[5.187, 5.208, 0.0], [-5.229, 5.208, 0.0], [0.0, 0.0, 48.0]], "atoms_Å": ["O -0.80 6.32 1.00 held", "O -1.10 1.44 1.01 held", "O 2.88 4.85 2.70 held", "O -2.56 7.49 2.78 held", "O -4.86 5.13 2.78 held", "W 4.05 6.33 2.66 held", "W -1.08 6.26 2.66 held", "O -2.29 4.81 2.75 held", "O 0.05 7.77 3.19 held", "W -3.74 3.76 3.41 held", "W 1.56 3.66 3.41 held", "O 0.37 5.11 3.17 held", "O 2.63 7.51 3.17 held", "O 0.11 2.53 3.24 held", "O 4.07 5.95 4.96 held", "O -1.42 6.23 4.98 held", "O 1.92 3.69 5.10 held", "O -3.69 4.07 5.10 held", "O 0.40 7.39 6.67 held", "O -2.21 2.54 6.73 held", "O 0.05 4.71 6.72 held", "W -1.01 6.20 6.66 held", "W -1.07 1.10 6.66 held", "O 0.46 2.13 6.73 held", "O 2.63 5.15 7.22 held", "W 1.60 3.62 7.29 held", "W -3.71 3.69 7.29 held", "O -0.02 9.96 7.22 held", "O -2.19 7.70 7.23 held", "O -2.53 5.11 7.28 held", "O -0.68 6.24 8.86 held", "O -0.98 1.37 8.87 held", "O 1.50 8.46 9.00", "O 1.20 3.58 9.01", "O 3.12 4.64 10.55", "O -2.56 7.25 10.64", "O -4.63 5.12 10.66", "W 4.22 6.15 10.59", "W -1.03 6.18 10.59", "O -2.04 4.60 10.63", "O 0.02 7.74 11.13", "W 1.60 8.75 11.17", "W 1.58 3.59 11.17", "O 0.55 5.15 11.11", "O 2.67 7.22 11.11", "O 0.08 2.49 11.20", "O 4.21 5.77 12.76", "O -1.34 6.09 12.78", "O 1.99 3.59 12.88", "O -3.49 3.88 12.91", "O 0.60 7.17 14.50", "O -1.93 2.43 14.66", "O 0.11 4.56 14.64", "W -0.95 6.14 14.50", "W 4.32 6.05 14.50", "O 0.66 1.93 14.59", "O 2.74 5.09 15.05", "W 1.66 3.52 15.10", "W 1.72 8.69 15.10", "O 0.11 9.74 15.01", "O -1.97 7.65 15.01", "O -2.43 5.05 15.17", "O 1.66 8.29 16.79", "O 1.39 3.45 16.81", "S -0.46 6.27 17.34", "C -1.04 4.72 18.12", "C -2.12 4.98 19.16", "C -2.55 3.66 19.82", "C -3.59 3.84 20.94", "C -4.09 2.50 21.47", "C -5.07 2.62 22.64", "C -5.65 1.28 23.08", "C -6.62 1.38 24.26", "C -7.21 0.02 24.64", "C -8.23 0.09 25.73", "C -8.25 -0.68 26.83", "H -1.41 4.06 17.32", "H -0.16 4.24 18.57", "H -1.75 5.68 19.92", "H -3.00 5.46 18.68", "H -2.97 2.99 19.05", "H -1.66 3.16 20.24", "H -3.15 4.43 21.76", "H -4.44 4.43 20.56", "H -3.23 1.87 21.77", "H -4.59 1.95 20.64", "H -4.55 3.10 23.50", "H -5.89 3.31 22.37", "H -6.18 0.82 22.22", "H -4.83 0.58 23.33", "H -7.44 2.08 24.01", "H -6.10 1.82 25.13", "H -7.68 -0.42 23.74", "H -6.40 -0.68 24.93", "H -9.03 0.84 25.60", "H -7.48 -1.44 27.00", "H -9.03 -0.59 27.58", "S -0.69 11.58 17.30", "C -1.11 9.96 18.03", "C -2.04 10.12 19.23", "C -2.48 8.78 19.82", "C -3.49 8.96 20.95", "C -4.07 7.64 21.46", "C -5.04 7.81 22.64", "C -5.67 6.49 23.08", "C -6.62 6.63 24.26", "C -7.27 5.29 24.65", "C -8.30 5.41 25.74", "C -8.37 4.62 26.82", "H -1.56 9.32 17.26", "H -0.15 9.51 18.31", "H -1.55 10.74 20.01", "H -2.94 10.68 18.91", "H -2.93 8.17 19.02", "H -1.60 8.22 20.18", "H -3.01 9.50 21.79", "H -4.32 9.61 20.61", "H -3.24 6.97 21.76", "H -4.59 7.13 20.63", "H -4.50 8.27 23.49", "H -5.84 8.52 22.36", "H -6.21 6.04 22.23", "H -4.87 5.77 23.34", "H -7.42 7.36 24.02", "H -6.09 7.04 25.14", "H -7.76 4.88 23.74", "H -6.49 4.56 24.94", "H -9.04 6.20 25.61", "H -7.64 3.82 26.98", "H -9.15 4.75 27.57", "H 6.03 11.13 17.23", "H 3.31 6.95 17.43"]}, "run_times": ["rev-vdW-DF2 relaxation of a molecule in VASP, with the learned potential PET-MAD-S choosing the steps, 4 runs (34 atoms): 273 to 756 s each on 32 vCPUs (AMD EPYC).", "single points of a molecule in VASP, in rev-vdW-DF2, optB88-vdW, BEEF-vdW (34 atoms): 406 s on 32 vCPUs (AMD EPYC).", "single points of a molecule in VASP, in r²SCAN+rVV10 (34 atoms): 473 s on 32 vCPUs (Intel Xeon).", "search over packings with the learned potential PET-MAD-S and D3, 6 runs (82 to 132 atoms): 599 to 1,676 s each on 32 vCPUs (AMD EPYC, Intel Xeon).", "rev-vdW-DF2 relaxation in VASP, with the learned potential PET-MAD-S choosing the steps, 10 runs (64 to 132 atoms): 1,048 to 4,606 s each on 32 vCPUs (AMD EPYC, Intel Xeon).", "single points in VASP, in rev-vdW-DF2, optB88-vdW, BEEF-vdW, 3 runs (64 to 132 atoms): 543 to 671 s each on 32 vCPUs (AMD EPYC, Intel Xeon).", "single points in VASP, in r²SCAN+rVV10, 3 runs (64 to 132 atoms): 817 to 1,749 s each on 32 vCPUs (AMD EPYC, Intel Xeon).", "single points in VASP, in rev-vdW-DF2, with spin, 2 runs (98 to 132 atoms): 520 to 1,424 s each on 32 vCPUs (AMD EPYC, Intel Xeon).", "search over packings with the learned potential PET-MAD-S and D3, 6 runs (73 to 98 atoms): 320 to 616 s each on 16 vCPUs (AMD EPYC, Intel Xeon)."]}